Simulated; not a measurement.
{"formula": "CoAsS", "space_group": "Pmn2_1", "property": "a calculation that gave no result", "of": {"calculation": "the study of a defect in DD-RSH-CAM", "settings": {"put": "vacancy", "on": "S"}}, "method": {"name": "the study of a defect in DD-RSH-CAM, for the crystal as relaxed in r²SCAN", "program": "dft"}, "caution": "The crystal's structure or ground state is in some doubt; see the notes after the results.", "structure": {"cell": {"a": 3.467, "b": 4.585, "c": 5.546}, "sites": [["Co", "2a", 0, 0.2388, 0], ["As", "2a", 0, 0.4585, 0.3758], ["S", "2a", 0, 0.0512, 0.6258]], "relaxed_in": "r²SCAN", "starting_structure": "a measured one from the Crystallography Open Database"}, "ground_state": {"method": "r²SCAN", "program": "dft", "energy_above_hull_meV_per_atom": 0, "magnetic_order": "none"}, "notes_on_the_results": {"notes": ["In r²SCAN the crystal has almost no gap, so it has no permittivity from which to take a share of exact exchange.", "The remaining notes are on the crystal's structure and ground state.", "The crystal's relaxation began in space group P2_1 with 6 atoms in the primitive cell, and ended within 0.03 Å of the higher symmetry of space group Pmn2_1.", "In r²SCAN, a gap as narrow as this crystal's is often half the real one, or less."]}}